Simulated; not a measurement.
{"formula": "P3N5", "space_group": "C2/c", "property": "phonon spectrum", "method": {"name": "harmonic phonons by finite displacements in r²SCAN", "program": "The DFT code for the forces and phonopy 4.13 for the interpolation, with our own scripts for the force constants and sums", "known_error": "In our tests of r²SCAN on insulators without moments, the highest optical frequency at Γ, without any longitudinal shift, was typically 1.3% from the measured one (91 crystals) and the entropy at 298 K 1.2% (62), with nine in ten within about 6 and 4%, but one soft polar mode was 30% too low."}, "notes": ["The force constants are from frozen waves at 10 distinct wavevectors, on a superlattice that is at least 11 Å across.", "The LO–TO splitting is from Born charges and ε∞ found by perturbation theory with r²SCAN.", "The optical frequencies at Γ are without the shift of the longitudinal modes.", "The sums over the modes are given whether or not the crystal survives to each temperature, and leave out anharmonicity and thermal expansion.", "An instability between the calculated wavevectors could be missed, as could a weak one to a uniform strain.", "The Debye temperature is that of a Debye spectrum with the same mean frequency, and can lie far from the usual one, which rests on the sound waves.", "The dispersion's lines are in the reciprocal axes of the conventional cell, and run from Γ up to the wave that doubles the primitive cell. A point with * is interpolated, which is least sure for the lowest branches, and can make a real mode imaginary. At ζ = 0 the longitudinal modes have their shift for that direction.", "Wavevectors q are in the reciprocal axes of the conventional cell.", "The remaining notes are on the crystal's structure and ground state.", "A measured crystal that otherwise matches it is reported with a distortion to a lower symmetry, which the calculated one lacks.", "The gap in r²SCAN is typically 20 to 30% too narrow, by our tests."], "structure": {"cell": {"a": 8.132, "b": 5.862, "c": 9.183, "beta": 115.73}, "sites": [["P", "4e", 0, 0.4825, 0.25], ["P", "8f", 0.134, 0.2041, 0.0551], ["N", "4a", 0, 0, 0], ["N", "8f", 0.1315, 0.3612, 0.1914], ["N", "8f", 0.1448, 0.3554, 0.9001]], "relaxed_in": "r²SCAN", "starting_structure": "a measured one from the Crystallography Open Database"}, "values": {"has_imaginary_modes": false, "highest_frequency_cm-1": 1537, "optical_frequencies_at_gamma_cm-1": [58, 167, 168, 189, 207, 222, 243, 277, 289, 323, 356, 358, 394, 418, 422, 443, 446, 449, 465, 483, 494, 505, 582, 617, 673, 686, 776, 796, 801, 829, 837, 842, 844, 877, 915, 940, 1029, 1156, 1170, 1310, 1340, 1351, 1401, 1401, 1406], "highest_longitudinal_frequency_at_gamma_cm-1": 1537, "frequencies_at_zone_boundary_cm-1": {"q = (1/2, 1/2, 0)": [50, 109, 138, 146, 170, 182, 188, 199, 247, 305, 325, 333, 346, 364, 366, 392, 402, 418, 433, 436, 442, 456, 474, 507, 558, 565, 601, 653, 669, 740, 754, 801, 808, 812, 850, 886, 946, 951, 986, 990, 1156, 1192, 1310, 1342, 1351, 1403, 1434, 1505], "q = (1/2, 1/2, 1/2)": [70, 129, 143, 149, 158, 186, 193, 212, 250, 259, 321, 339, 349, 358, 372, 384, 412, 419, 426, 438, 451, 466, 484, 491, 560, 572, 588, 652, 687, 742, 748, 782, 806, 832, 852, 906, 908, 942, 963, 1036, 1155, 1185, 1324, 1335, 1359, 1404, 1404, 1522], "q = (1, 0, 1/2)": [76, 76, 162, 162, 211, 211, 277, 277, 297, 297, 339, 339, 348, 348, 370, 370, 405, 405, 424, 424, 451, 451, 491, 491, 548, 548, 626, 626, 689, 689, 759, 759, 794, 794, 891, 891, 970, 970, 1006, 1006, 1171, 1171, 1329, 1329, 1367, 1367, 1482, 1482], "q = (1, 0, 0)": [106, 141, 142, 149, 194, 245, 248, 267, 295, 300, 329, 343, 351, 356, 360, 368, 400, 421, 433, 438, 444, 452, 478, 493, 502, 589, 613, 650, 682, 698, 714, 766, 796, 834, 884, 910, 912, 944, 1025, 1047, 1153, 1177, 1312, 1353, 1361, 1366, 1480, 1481], "q = (0, 0, 1/2)": [112, 112, 128, 128, 149, 149, 156, 156, 208, 208, 258, 258, 375, 375, 388, 388, 409, 409, 432, 432, 469, 469, 492, 492, 555, 555, 650, 650, 723, 723, 806, 806, 821, 821, 873, 873, 890, 890, 1037, 1037, 1163, 1163, 1345, 1345, 1399, 1399, 1412, 1412]}, "dispersion_cm-1": {"(ζ, 0, 0)": {"ζ = 0": [0, 0, 0, 61, 167, 168, 189, 207, 222, 243, 277, 289, 323, 356, 358, 394, 419, 422, 443, 446, 465, 466, 483, 505, 527, 582, 617, 676, 686, 776, 796, 801, 829, 837, 842, 877, 884, 915, 1029, 1044, 1156, 1170, 1311, 1340, 1351, 1401, 1406, 1490], "ζ = 1/2": [99, 106, 146, 186, 190, 194, 215, 234, 247, 255, 282, 283, 318, 346, 372, 400, 411, 418, 440, 453, 461, 462, 496, 501, 514, 529, 643, 661, 676, 753, 771, 774, 799, 818, 871, 890, 914, 961, 999, 1045, 1155, 1173, 1311, 1343, 1352, 1387, 1451, 1485], "ζ = 1": [106, 141, 142, 149, 194, 245, 248, 267, 295, 300, 329, 343, 351, 356, 360, 368, 400, 421, 433, 438, 444, 452, 478, 493, 502, 589, 613, 650, 682, 698, 714, 766, 796, 834, 884, 910, 912, 944, 1025, 1047, 1153, 1177, 1312, 1353, 1361, 1366, 1480, 1481]}, "(0, ζ, 0)": {"ζ = 0": [0, 0, 0, 58, 167, 172, 189, 207, 223, 243, 277, 289, 323, 356, 358, 394, 419, 422, 443, 446, 449, 472, 494, 505, 525, 582, 644, 673, 694, 776, 796, 801, 829, 837, 842, 844, 879, 915, 940, 1107, 1156, 1170, 1310, 1340, 1358, 1401, 1401, 1537], "ζ = 1/2": [65, 110, 135, 159, 188, 218, 219, 239, 257, 271, 280, 305, 321, 348, 372, 373, 386, 425, 433, 446, 447, 473, 481, 503, 563, 604, 609, 641, 683, 706, 761, 796, 800, 829, 856, 912, 916, 942, 960, 1028, 1159, 1187, 1309, 1342, 1367, 1372, 1452, 1510], "ζ = 1": [106, 141, 142, 149, 194, 245, 248, 267, 295, 300, 329, 343, 351, 356, 360, 368, 400, 421, 433, 438, 444, 452, 478, 493, 502, 589, 613, 650, 682, 698, 714, 766, 796, 834, 884, 910, 912, 944, 1025, 1047, 1153, 1177, 1312, 1353, 1361, 1366, 1480, 1481]}, "(0, 0, ζ)": {"ζ = 0": [0, 0, 0, 64, 167, 168, 189, 208, 222, 243, 277, 289, 323, 356, 358, 414, 419, 422, 443, 446, 451, 465, 483, 505, 529, 582, 617, 675, 686, 776, 796, 801, 829, 842, 843, 860, 877, 915, 1029, 1044, 1156, 1170, 1340, 1351, 1399, 1401, 1406, 1415], "ζ = 1/4*": [62, 66, 86, 97, 153, 163, 181, 192, 204, 240, 263, 271, 345, 369, 369, 402, 416, 417, 437, 438, 461, 469, 486, 498, 539, 572, 629, 668, 696, 757, 799, 803, 826, 831, 859, 870, 877, 908, 1031, 1042, 1158, 1168, 1341, 1349, 1399, 1399, 1408, 1414], "ζ = 1/2": [112, 112, 128, 128, 149, 149, 156, 156, 208, 208, 258, 258, 375, 375, 388, 388, 409, 409, 432, 432, 469, 469, 492, 492, 555, 555, 650, 650, 723, 723, 806, 806, 821, 821, 873, 873, 890, 890, 1037, 1037, 1163, 1163, 1345, 1345, 1399, 1399, 1412, 1412]}}, "density_of_states": {"bin_width_cm-1": 100, "percent_of_modes": [3, 10, 10, 11, 16, 5, 6, 6, 8, 6, 2, 4, 0, 8, 3, 1]}, "mean_frequency_cm-1": 641, "mean_frequency_by_element_cm-1": {"P": 593, "N": 669}, "debye_temperature_of_the_mean_frequency_K": 1229, "widest_gap_cm-1": 116, "branch_groups": [{"branches": 40, "range_cm-1": [0, 1107], "kinetic_energy_percent": {"N": 58, "P": 42}}, {"branches": 2, "range_cm-1": [1153, 1192], "kinetic_energy_percent": {"N": 92}}, {"branches": 6, "range_cm-1": [1308, 1537], "kinetic_energy_percent": {"N": 84, "P": 16}}], "zero_point_energy_meV_per_atom": 119.1, "vibrational_free_energy_meV_per_atom": {"50 K": 119, "100 K": 118, "200 K": 114, "298 K": 105, "600 K": 51, "1000 K": -68}, "vibrational_entropy_J_per_K_mol_atoms": {"50 K": 0.5, "100 K": 2.1, "200 K": 6.6, "298 K": 11.1, "600 K": 22.9, "1000 K": 33.9}, "isochoric_heat_capacity_J_per_K_mol_atoms": {"50 K": 1.2, "100 K": 4.0, "200 K": 9.4, "298 K": 13.4, "600 K": 19.9, "1000 K": 22.8}, "isochoric_specific_heat_at_298_K_J_per_g_K": 0.658, "mean_on_site_force_constant_N_per_m": {"P": 827, "N": 528}, "rms_displacement_along_one_axis_at_298_K_Å": {"P": 0.057, "N": 0.089}, "rms_displacement_along_one_axis_at_0_K_Å": {"P": 0.037, "N": 0.057}, "rms_displacement_by_axis_at_298_K_Å": {"P": {"a": 0.054, "b": 0.061, "c": 0.054}, "N": {"a": 0.083, "b": 0.095, "c": 0.088}}}, "measured": ["Measured on P3N5 (phase not stated): heat capacity 36 cal/(mol K) (298 K).", "Measured on P3N5 (phase not stated): heat capacity 36 cal/(mol K), or 18.8 J/(K·mol of atoms) (298 K)."], "ground_state": {"method": "r²SCAN", "program": "dft", "energy_above_hull_meV_per_atom": 0, "magnetic_order": "none"}, "notes_on_the_results": {"notes": ["The zone's boundary is listed only where a wave doubles the cell. The softest mode there has 68% of its kinetic energy on N and 32% on P. N moves furthest.", "The remaining notes are on the crystal's structure and ground state.", "The crystal's relaxation began in space group Cc with 16 atoms in the primitive cell, and ended within 0.03 Å of the higher symmetry of space group C2/c."]}, "run_times": {"this_property": ["r²SCAN single point, 29 runs (16 atoms, 96 k-points): 15 to 23 s each on 4 vCPUs (AMD EPYC), summing to 9.4 min.", "r²SCAN single point, 139 runs: from 9 s (32 atoms, 48 k-points) to 31 s (64 atoms, 24 k-points) on 16 vCPUs, summing to 37 min.", "r²SCAN DFPT permittivity and Born charges with their ground state (16 atoms, 50 k-points, further k-points of its own for the field's response): 10 s on 16 vCPUs (AMD EPYC).", "phonopy, phonon spectrum and thermal properties from given force constants (16 atoms): 25 s on 4 vCPUs (Intel Xeon).", "phonopy, phonon density of states from given force constants (16 atoms): 11 s on 4 vCPUs (Intel Xeon).", "phonopy, phonon dispersion from given force constants (16 atoms): 2 s on 4 vCPUs (Intel Xeon).", "Together these used 11 vCPU-hours."]}}